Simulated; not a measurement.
{"formula": "HfTi2Ni2Pd2As4", "space_group": "Pm", "property": "electric field gradients and quadrupole couplings", "method": {"name": "r²SCAN", "program": "our DFT code", "known_error": "In our tests on 74 crystals, 83 quadrupole couplings of various elements lay typically 10% from the measured ones, and within 25% four times in five, though small ones can be far off."}, "notes": ["The gradients are for atoms at rest. Vzz is the tensor's principal value of largest size. A coupling is the size of eQVzz/h, for the isotope's tabulated quadrupole moment Q (Stone, IAEA, INDC(NDS)-0833, 2021). A site's number counts its element's sites in the structure's order.", "Spin–orbit coupling is left out, which can move the gradients at and beside Hf. In our tests it moved some heavy elements' by next to nothing, and Bi's in Bi₂Se₃ by over half."], "caution": "Some of these results are doubtful; see the notes after them.", "values": {"sites": {"Hf": {"Vzz_1e21_V_per_m2": 11.2, "asymmetry": 0.82, "isotope": "177Hf", "quadrupole_coupling_size_MHz": 909, "highest_NQR_line_MHz": 181}, "Ti1": {"Vzz_1e21_V_per_m2": -2.04, "asymmetry": 0.14, "isotope": "49Ti", "quadrupole_coupling_size_MHz": 12.2, "highest_NQR_line_MHz": 2.6}, "Ti2": {"Vzz_1e21_V_per_m2": -1.89, "asymmetry": 0.16, "isotope": "49Ti", "quadrupole_coupling_size_MHz": 11.3, "highest_NQR_line_MHz": 2.41}, "Ni1": {"Vzz_1e21_V_per_m2": 3.66, "asymmetry": 0.23, "isotope": "61Ni", "quadrupole_coupling_size_MHz": 14.4, "highest_NQR_line_MHz": 7.24}, "Ni2": {"Vzz_1e21_V_per_m2": -0.75, "asymmetry": 0.48, "isotope": "61Ni", "quadrupole_coupling_size_MHz": 2.92, "highest_NQR_line_MHz": 1.52}, "Pd1": {"Vzz_1e21_V_per_m2": null}, "Pd2": {"Vzz_1e21_V_per_m2": null}, "As1": {"Vzz_1e21_V_per_m2": 10.0, "asymmetry": 0.08, "Vzz_axis": "towards a neighbouring Pd", "isotope": "75As", "quadrupole_coupling_size_MHz": 75.2, "highest_NQR_line_MHz": 37.6}, "As2": {"Vzz_1e21_V_per_m2": 3.65, "asymmetry": 0.99, "isotope": "75As", "quadrupole_coupling_size_MHz": 27.5, "highest_NQR_line_MHz": 15.8}, "As3": {"Vzz_1e21_V_per_m2": -2.89, "asymmetry": 0.54, "Vzz_axis": "along b", "isotope": "75As", "quadrupole_coupling_size_MHz": 21.7, "highest_NQR_line_MHz": 11.4}, "As4": {"Vzz_1e21_V_per_m2": 13.0, "asymmetry": 0.91, "Vzz_axis": "at 51° to its shortest bond (to Ni)", "isotope": "75As", "quadrupole_coupling_size_MHz": 97.5, "highest_NQR_line_MHz": 55.1}}}, "structure": {"cell": {"a": 6.289, "b": 3.79, "c": 7.384, "beta": 89.98}, "sites": [["Hf", "1a", 0, 0, 0], ["Ti", "1b", 0.0812, 0.5, 0.3703], ["Ti", "1b", 0.5779, 0.5, 0.5043], ["Ni", "1a", 0.8974, 0, 0.6287], ["Ni", "1b", 0.6982, 0.5, 0.1266], ["Pd", "1a", 0.4082, 0, 0.2406], ["Pd", "1b", 0.1649, 0.5, 0.7422], ["As", "1a", 0.2995, 0, 0.5616], ["As", "1a", 0.7976, 0, 0.3223], ["As", "1b", 0.3057, 0.5, 0.0554], ["As", "1b", 0.7574, 0.5, 0.8069]], "relaxed_in": "r²SCAN", "starting_structure": "a calculated one from the Open Quantum Materials Database"}, "ground_state": {"method": "r²SCAN", "program": "our DFT code", "energy_above_hull_meV_per_atom": 42, "magnetic_order": "none"}, "notes_on_the_results": {"notes": ["In 10²¹ V/m², Vzz comes out as +2.41 (asymmetry 0.65) at Pd1 and −3.01 (asymmetry 0.49) at Pd2. That isn't given as a value, since it's what is left of large parts that cancel, on which our codes have disagreed.", "By Löwdin's projections, As1's p orbital along the axis of Vzz holds 1.23 electrons, and the two across it 1.33 each on average; As2's p orbital along the axis of Vzz holds 1.32 electrons, and the two across it 1.34 each on average; As4's p orbital along the axis of Vzz holds 1.18 electrons, and the two across it 1.31 each on average. These counts move charge from anions to cations, so they compare only between sites with like neighbours, and to about 0.03 electron. In our tests an imbalance of under 0.2 electron followed the gradient poorly.", "The gradient at Ni1 and Ni2 is less sure than the known error says. In our repeats of gradients over 0.3 × 10²¹ V/m² that passed our other checks, our DFT code's and VASP's sizes differed by over a quarter at 17 of 48 sites of Ni and 12 of 44 of Ir, against 4% of all others.", "At Hf, Ti1, Ti2, Ni1 and Ni2, a coarser mesh of k-points may change the gradient by up to a quarter, or by 0.04 × 10²¹ V/m² where it is small.", "Where the asymmetry is near 1, Vzz's sign and axis say little."]}, "run_times": {"this_property": ["Our DFT code, r²SCAN single point with electric field gradients, 2 runs (11 atoms): 37 s (480 k-points) and 74 s (1,008 k-points) on 16 vCPUs (Intel Xeon).", "Our DFT code, r²SCAN single point (11 atoms, 480 k-points): 44 s on 16 vCPUs (Intel Xeon).", "Together these used 41 vCPU-minutes."]}}